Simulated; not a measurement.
{"series": "adsorption of a growth species, as the face changes (reaction: P₂(g) → P₂*; crystal: GaAs; cover: none)", "what_changes": "the face", "about": "These values are gathered from the members' own records, and the series may have further members that aren't given here. A pair of members is compared in the methods that have both. The methods disagree on it if two put it in opposite orders, each by more than any stated margin, and it's otherwise too close to tell if one is within that margin. Signs are counted likewise. A percentage is null where the mean size is within the margin. Agreement between methods doesn't show that they're right.", "quantities": [{"quantity": "the adsorption energy, in eV", "methods_and_checks": ["Plane-wave PAW DFT on slabs in the DFT code, with no zero-point terms. A learned potential proposed the structures, r²SCAN+rVV10 converged them, and any other method is a single point on those. This sort of step hasn't been checked against measurements. Where 17 of our saddles' energies from the gas were set against experiments, mostly for small molecules on silicon and metals, r²SCAN+rVV10 was off by 0.38 eV on average (70% of their mean size), and too low in 16. On the same structures the error was 0.30 eV (55%) in rev-vdW-DF2, 0.28 eV (51%) in RPBE. RPBE has no dispersion term, so can put a state that dispersion binds, as it does a large adsorbed molecule, far too high. The methods' agreement is therefore also counted without it."], "members": [{"member": "(001)-c(4×4)α", "note": "Its own record lists a doubt. It opens a bond of the surface's as it binds.", "r²SCAN+rVV10": -1.76, "HSE06-D3(BJ)": -2.05, "rev-vdW-DF2": -1.57, "RPBE": -0.98}, {"member": "(001)-c(4×4)β", "note": "Its own record lists a doubt. It opens a bond of the surface's as it binds.", "r²SCAN+rVV10": -1.42, "HSE06-D3(BJ)": -1.78, "rev-vdW-DF2": -1.18, "RPBE": -0.53}, {"member": "(001)-β2(2×4)", "note": "Its own record lists a doubt. It opens a bond of the surface's as it binds.", "r²SCAN+rVV10": -1.65, "HSE06-D3(BJ)": -1.95, "rev-vdW-DF2": -1.39, "RPBE": -0.73, "ωB97M-V": -1.29}, {"member": "(110)", "r²SCAN+rVV10": -1.05, "HSE06-D3(BJ)": -1.29, "rev-vdW-DF2": -0.92, "RPBE": -0.35, "ωB97M-V": -0.62}, {"member": "(111)A-2×2", "r²SCAN+rVV10": -0.91, "HSE06-D3(BJ)": -1.16, "rev-vdW-DF2": -0.73, "RPBE": -0.18, "ωB97M-V": -0.56}, {"member": "(111)B-2×2", "note": "Its own record lists a doubt. It opens a bond of the surface's as it binds.", "r²SCAN+rVV10": -1.43, "HSE06-D3(BJ)": -1.75, "rev-vdW-DF2": -1.25, "RPBE": -0.68, "ωB97M-V": -1.15}], "agreement": {"margin": 0.03, "all methods but RPBE": {"on_each_member's_sign": {"agree": 6, "disagree": 0}, "on_each_pair's_order": {"agree": 14, "disagree": 0, "too_close_to_tell": 1}}, "all methods": {"on_each_member's_sign": {"agree": 6, "disagree": 0}, "on_each_pair's_order": {"agree": 14, "disagree": 0, "too_close_to_tell": 1}}, "HSE06-D3(BJ) against r²SCAN+rVV10": {"on_each_member's_sign": {"agree": 6, "disagree": 0}, "on_each_pair's_order": {"agree": 14, "disagree": 0, "too_close_to_tell": 1}, "mean_difference": -0.293, "mean_absolute_difference_as_percent_of_the_mean_size": 21.4, "mean_absolute_difference_in_changes_between_members_as_percent_of_their_mean_size": 13.5}, "rev-vdW-DF2 against r²SCAN+rVV10": {"on_each_member's_sign": {"agree": 6, "disagree": 0}, "on_each_pair's_order": {"agree": 14, "disagree": 0, "too_close_to_tell": 1}, "mean_difference": 0.197, "mean_absolute_difference_as_percent_of_the_mean_size": 14.4, "mean_absolute_difference_in_changes_between_members_as_percent_of_their_mean_size": 13.9}, "ωB97M-V against r²SCAN+rVV10": {"on_each_member's_sign": {"agree": 4, "disagree": 0}, "on_each_pair's_order": {"agree": 6, "disagree": 0}, "mean_difference": 0.355, "mean_absolute_difference_as_percent_of_the_mean_size": 28.2, "mean_absolute_difference_in_changes_between_members_as_percent_of_their_mean_size": 17.7}, "RPBE against r²SCAN+rVV10": {"on_each_member's_sign": {"agree": 6, "disagree": 0}, "on_each_pair's_order": {"agree": 14, "disagree": 0, "too_close_to_tell": 1}, "mean_difference": 0.795, "mean_absolute_difference_as_percent_of_the_mean_size": 58.0, "mean_absolute_difference_in_changes_between_members_as_percent_of_their_mean_size": 26.6}}}]}